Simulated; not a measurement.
{"material": "amorphous Si₈₂Al₉Sr₉ oxide", "family": "silicate glasses and oxynitrides", "design": {"base": "Si", "second": "Sr", "second_percent": 9, "third": "Al", "third_percent": 9, "fourth": null, "fourth_percent": 0, "nitrogen": 0}, "nominal_atomic_percent": {"Al": 3.14, "O": 65.1, "Si": 28.62, "Sr": 3.14}, "method": "One cell of this glass, which learned potentials quenched from the melt and DFT then relaxed. One cell's values scatter about the glass's. Springs kept the hot anions from pairing. So fast a quench leaves more disorder than a real glass has, and the composition may really crystallise or unmix. VASP then calculated the cells in r²SCAN+rVV10 at one k-point, without spin. A cell counts as relaxed if no force is over 0.15 eV/Å. A learned potential proposes how the ions follow a strain or a field, and directions in which it slides are pinned. That can leave one cell's modulus a fifth too high. The moduli are Voigt's averages, an upper bound. Neighbours are counted within 1.32 times the cation's usual distance to its three nearest anions, and their means are over the cations. The mean bond length averages each kind of bond's median. The formation energy is from the elements' crystals and molecules, whose runs had their own cutoff and k-meshes, with no correction. The electrons' responses are plain r²SCAN's. The spectrum is of independent electrons on a finer mesh, with the empty bands raised by HSE06's shift. Tauc's line is fitted where α is 30,000 to 200,000 per cm, and no gap is given where it ends well below the cells' lowest transitions. The index is at 633 nm, from ε∞ in a finite field, with that spectrum's dispersion.", "check_against_measurements": {"summary": "Against measurements on dense films and bulk glasses of oxides and oxynitrides, this method's mean error, and its root-mean-square error in a change, were: density 1% low and 5% (45 cases); Young's modulus 18% low and 21% (29 cases); index 1% high and 3% (34 cases); dielectric constant κ 3% low and 37% (76 cases); Tauc gap 13% low and 23% (31 cases, and 1 with no value). Over amorphous materials of all sorts, they were 1% high and 2% for 50 bond lengths, and 1% high and 13% for 53 coordination numbers. No formation energy or thermal conductivity was compared.", "properties": {"density": {"bar": "met", "least_change_taken_as_resolved": "12%"}, "Young's modulus": {"bar": "missed, with an error in a change of 21% (23% among films), against a bar of 11% and 64% for predicting no change", "least_change_taken_as_resolved": "26%"}, "refractive index": {"bar": "missed, with an error in a change of 4.1% among films, against a bar of 3.5% and 19% for predicting no change", "least_change_taken_as_resolved": "7%"}, "dielectric constant κ": {"bar": "missed, with an error in a change of 37% (45% among films), against a bar of 15% and 90% for predicting no change", "least_change_taken_as_resolved": "57%"}, "Tauc gap": {"bar": "missed, with an error in a change of 23%, against a bar of 9% and 39% for predicting no change", "least_change_taken_as_resolved": "26%"}, "mean bond length": {"bar": "missed, with an error in a change of 2.7% among films, against a bar of 2% and 22% for predicting no change", "least_change_taken_as_resolved": "4%"}, "mean coordination number": {"bar": "missed, with an error in a change of 13% (15% among films), against a bar of 10% and 69% for predicting no change", "least_change_taken_as_resolved": "17%"}}}, "atoms_in_the_cell": {"Al": 4, "O": 65, "Si": 28, "Sr": 3}, "density_g_per_cm3": 2.492, "youngs_modulus_gpa": 63.577, "mean_coordination": 4.229, "mean_bond_length_angstrom": 1.766, "formation_energy_ev_per_atom": -3.056, "bulk_modulus_gpa": 42.748, "shear_modulus_gpa": 25.388, "failures": [], "structure_from_the_learned_potential": {"cubic_cell_side_angstrom": 11.354, "positions_angstrom": {"Al": [[10.019, 2.224, 0.561], [2.426, 8.553, 7.193], [7.129, 1.282, 4.118], [5.672, 8.21, 2.432]], "O": [[6.331, 8.026, 8.04], [4.382, 7.768, 1.274], [5.505, 3.417, 6.622], [7.613, 6.365, 0.889], [5.574, 9.846, 10.007], [1.255, 9.215, 8.283], [10.326, 4.333, 7.065], [9.383, 6.261, 5.61], [7.92, 4.14, 6.212], [1.712, 4.289, 10.985], [8.144, 2.373, 3.226], [4.936, 7.614, 5.747], [1.788, 7.057, 6.48], [1.719, 3.304, 2.598], [10.229, 1.699, 7.623], [4.516, 5.198, 0.32], [6.34, 6.785, 3.135], [4.548, 2.694, 1.163], [1.604, 5.838, 1.774], [10.545, 10.545, 8.412], [9.959, 3.479, 1.732], [7.886, 11.029, 3.928], [7.081, 8.887, 1.486], [10.03, 0.69, 1.481], [0.974, 10.775, 1.621], [7.123, 1.629, 5.81], [9.063, 8.73, 4.738], [8.896, 2.058, 10.567], [7.6, 8.273, 10.333], [9.968, 3.82, 4.518], [4.442, 0.705, 9.294], [9.569, 8.142, 0.58], [0.204, 2.082, 11.124], [3.81, 4.74, 2.794], [5.219, 7.225, 10.232], [4.803, 0.127, 0.608], [2.633, 6.784, 10.957], [2.75, 7.617, 4.084], [3.133, 0.992, 2.496], [9.446, 11.023, 6.061], [10.431, 10.52, 3.57], [2.999, 1.633, 7.351], [11.345, 6.299, 11.081], [0.846, 2.688, 6.298], [8.45, 5.122, 3.092], [6.305, 4.36, 2.025], [0.696, 8.81, 11.322], [4.739, 9.167, 3.573], [7.313, 2.636, 8.374], [10.399, 8.108, 9.397], [2.354, 1.895, 9.936], [8.283, 0.29, 8.5], [0.103, 7.477, 4.495], [4.938, 5.767, 7.654], [3.06, 4.128, 6.584], [5.829, 1.032, 2.877], [10.515, 8.362, 6.812], [3.076, 9.489, 5.819], [0.606, 1.205, 3.45], [3.795, 8.103, 8.116], [2.8, 2.165, 4.735], [0.531, 3.396, 8.832], [4.2, 3.443, 8.85], [1.652, 5.319, 4.339], [6.742, 0.853, 10.473]], "Si": [[7.969, 7.89, 0.509], [11.025, 8.978, 8.192], [7.024, 2.912, 6.763], [1.559, 6.838, 4.931], [4.597, 1.222, 1.854], [9.14, 3.637, 3.105], [2.443, 2.67, 6.213], [6.162, 8.376, 9.611], [3.553, 1.958, 8.833], [10.102, 7.677, 5.405], [9.186, 10.346, 4.595], [9.6, 0.209, 7.564], [2.051, 1.891, 3.322], [7.173, 5.698, 2.329], [5.352, 0.019, 10.415], [3.944, 8.555, 4.839], [4.435, 4.278, 7.441], [9.388, 4.66, 5.788], [4.214, 6.756, 0.018], [4.987, 7.369, 7.355], [1.458, 5.79, 0.14], [11.206, 0.112, 2.495], [11.142, 3.023, 7.454], [1.169, 2.985, 10.242], [2.192, 4.808, 2.907], [10.853, 7.86, 10.939], [4.778, 4.24, 1.584], [7.855, 1.544, 9.455]], "Sr": [[2.103, 8.71, 1.939], [0.902, 11.029, 10.54], [7.71, 11.266, 1.448]]}}, "structure_relaxed_by_dft": {"cubic_cell_side_angstrom": 11.355, "positions_angstrom": {"Al": [[10.03, 2.216, 0.565], [2.42, 8.552, 7.192], [7.12, 1.279, 4.127], [5.664, 8.208, 2.43]], "O": [[6.336, 8.05, 8.037], [4.379, 7.767, 1.268], [5.506, 3.438, 6.627], [7.623, 6.368, 0.892], [5.56, 9.849, 10.014], [1.252, 9.208, 8.288], [10.341, 4.343, 7.075], [9.378, 6.257, 5.614], [7.933, 4.121, 6.219], [1.719, 4.283, 10.986], [8.147, 2.369, 3.247], [4.93, 7.636, 5.746], [1.798, 7.051, 6.479], [1.718, 3.305, 2.574], [10.209, 1.707, 7.617], [4.52, 5.2, 0.315], [6.334, 6.781, 3.127], [4.543, 2.694, 1.153], [1.618, 5.848, 1.764], [10.55, 10.55, 8.406], [9.97, 3.465, 1.742], [7.877, 11.028, 3.93], [7.077, 8.888, 1.494], [10.03, 0.682, 1.484], [0.971, 10.764, 1.627], [7.101, 1.618, 5.822], [9.057, 8.728, 4.737], [8.909, 2.058, 10.571], [7.602, 8.284, 10.339], [9.98, 3.818, 4.527], [4.479, 0.727, 9.276], [9.574, 8.151, 0.586], [0.218, 2.062, 11.138], [3.817, 4.739, 2.792], [5.225, 7.229, 10.227], [4.79, 0.131, 0.6], [2.635, 6.78, 10.934], [2.748, 7.614, 4.08], [3.127, 0.991, 2.491], [9.435, 11.022, 6.064], [10.429, 10.523, 3.583], [3.013, 1.642, 7.343], [11.34, 6.29, 11.079], [0.848, 2.679, 6.306], [8.453, 5.116, 3.099], [6.314, 4.356, 2.014], [0.711, 8.789, 11.328], [4.731, 9.172, 3.564], [7.304, 2.632, 8.383], [10.396, 8.114, 9.404], [2.37, 1.888, 9.939], [8.28, 0.286, 8.51], [0.099, 7.471, 4.5], [4.931, 5.791, 7.653], [3.056, 4.141, 6.582], [5.827, 1.036, 2.87], [10.514, 8.357, 6.814], [3.05, 9.49, 5.812], [0.604, 1.205, 3.451], [3.795, 8.127, 8.117], [2.8, 2.187, 4.723], [0.534, 3.373, 8.843], [4.189, 3.466, 8.852], [1.652, 5.314, 4.33], [6.755, 0.849, 10.49]], "Si": [[7.972, 7.897, 0.514], [11.021, 8.978, 8.193], [7.016, 2.907, 6.771], [1.557, 6.83, 4.929], [4.591, 1.226, 1.85], [9.149, 3.632, 3.115], [2.445, 2.68, 6.209], [6.165, 8.385, 9.613], [3.564, 1.969, 8.829], [10.095, 7.675, 5.406], [9.177, 10.346, 4.6], [9.594, 0.211, 7.565], [2.046, 1.897, 3.314], [7.179, 5.693, 2.329], [5.359, 0.027, 10.413], [3.933, 8.564, 4.833], [4.432, 4.299, 7.441], [9.395, 4.656, 5.799], [4.214, 6.757, 0.006], [4.989, 7.39, 7.356], [1.461, 5.789, 0.127], [11.204, 0.107, 2.502], [11.143, 3.02, 7.46], [1.178, 2.97, 10.253], [2.196, 4.808, 2.897], [10.854, 7.853, 10.944], [4.784, 4.239, 1.577], [7.861, 1.548, 9.464]], "Sr": [[2.103, 8.702, 1.942], [0.921, 11.009, 10.551], [7.714, 11.277, 1.46]]}}, "run_times": ["melt and quench on the learned potential PET-MAD-S 1.6 (with VASP's single points, to correct its pressure), 6 runs (98 to 103 atoms): 4,877 to 6,421 s each on 4 vCPUs (AMD EPYC).", "r²SCAN+rVV10 relaxation in VASP, 6 runs (98 to 103 atoms): 148 to 452 s each on 16 vCPUs (AMD EPYC, Intel Xeon).", "r²SCAN response to a field in VASP, 4 runs (98 to 103 atoms): 1,040 to 1,804 s each on 16 vCPUs (AMD EPYC).", "r²SCAN+rVV10 force constants in VASP, 4 runs (98 to 103 atoms): 420 to 1,014 s each on 16 vCPUs (AMD EPYC, Intel Xeon).", "r²SCAN+rVV10 elastic constants in VASP, 6 runs (98 to 103 atoms): 648 to 1,150 s each on 16 vCPUs (AMD EPYC, Intel Xeon).", "HSE06 levels in VASP, 4 runs (98 to 103 atoms): 115 to 216 s each on 16 vCPUs (AMD EPYC, Intel Xeon).", "r²SCAN optical spectrum in VASP, 4 runs (98 to 103 atoms): 339 to 743 s each on 16 vCPUs (AMD EPYC, Intel Xeon).", "r²SCAN response to a field in VASP (again, by damped steps, as the Born charges had missed their sum rule) (103 atoms): 2,386 s on 16 vCPUs (AMD EPYC)."]}